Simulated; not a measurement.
{"property": "local vibrational modes of a defect", "host": "bulk 2H-MoS₂", "formula": "MoS2", "defect": "O on a site of S paired with an interstitial H", "symbol": "O_S–H_i", "charge": "+1", "space_group_of_the_host": "P6_3/mmc", "series": ["Local modes of an interstitial H paired with another defect, in bulk 2H-MoS₂", "Local modes of O_S–H_i in bulk 2H-MoS₂, by charge", "Local modes of O_S–H_i(+1) across hosts"], "method": "Every value is calculated by DFT, and not measured, in the plane-wave PAW program VASP 6.6.1, and is in the meta-GGA r²SCAN unless it's under another method's name. The cell has 72 sites, on the measured lattice (Physical Review B 65, 0921051, 2002), with one mean-value k-point, a cutoff of 500 eV and the PAW files H_GW, Mo_sv_GW, O_GW_new and S_GW. Its charge has a uniform background, and its forces no correction for that. Each run began with a rough one in PBEsol, from neutral atoms, whose mismatch in charge can set off a BRMIX warning there. The form and spin that it starts from were the lowest at this charge in HSE06, in a search of many sites, shapes and spins in our DFT code, on an earlier build, in which this charge is stable for some Fermi levels. That leaves out states whose carrier spreads into the host's bands. Such a search misses a lower form in about 4% of cases. r²SCAN relaxed that start, and moved each light atom (H#1 and O#2) by ±0.02 Å along three axes. The other force constants began as the perfect supercell's in r²SCAN, with guessed springs for new bonds. Those that a local mode needs were then calculated, by further moves along it, until at least 95% of it lay along calculated moves. That analysis is by our own code. To compare methods, the screened hybrid HSE06 and the GGAs PBEsol and RPBE were each set to relax the defect in that cell, and to move it there along the highest of those modes, up to three (only the highest of a degenerate set), allowing for a small change in their shape. All keep that one lattice. Each method's own would change its values. A stretch's anharmonic levels solve Schrödinger's equation on r²SCAN's curve along that mode alone. That leaves out its coupling to bends, rotation and the neighbours' own motion, which matters most for H between two atoms or in a strong hydrogen bond. There is no dispersion term, spin–orbit coupling, temperature or zero-point expansion of the lattice.", "lab_check": "For modes of H, r²SCAN passed a check against 43 measured lines, mostly stretches, in Si, Ge, III–V and II–VI compounds and oxides. Taking the anharmonic fundamental where one is given, it was 3.3% off on average and 12% at worst, and its changes between defects in one host were 15% off, with the right sign in all 61 that were over 3%. Ten of those stretches have only a harmonic value, which was 5% too high on average. With the same anharmonic shifts, HSE06 was about 4% off (mostly too high), PBEsol 6% (mostly too low) and RPBE 3%. For modes of heavier atoms, r²SCAN passed a check against 45 measured lines in semiconductors, with none in an oxide. It found no mode for one. Its harmonic values of the rest were 2.0% off on average and 9% at worst, and its changes between defects in one host were 8% off, with the right sign in 269 of the 270 that were over 3%. HSE06 was about 2% off, and PBEsol and RPBE 3 to 4% too low. Over both H and heavier atoms, 45 isotope shifts were 4.6% off. Most of the measured lines were read in abstracts, reviews and tables, and no mode in a gap of the host's bands was among them.", "known_error": "In 95 defects in oxides, nitrides and other crystals with wide gaps, a cell of about twice this size changed local modes by 0.5% on average and 2.6% at most, but for one that relaxed otherwise. A 2×2×2 k-mesh changed those of about 120 defects by 0.2% on average and 3% at most. Harder PAW files at 950 eV changed 115 defects' modes by 0.5% on average and 7% at most. Moving every atom changed three defects' by at most 0.2%. A mode near a band's edge can count as local in one cell and not in another, and one can be missed if it's weakly localised, above all in a gap, or if it lies mostly on a displaced neighbour. Under 1,000 cm⁻¹ HSE06's values, which come from its forces, are now and then rough. ", "definitions": "A local mode here lies outside the perfect crystal's phonon bands (over 1% above their top, or in a gap and 2.5% clear of them), and has at least 30% of its kinetic energy on the light atoms and their neighbours. The defect's other atoms may have modes of their own, which are given apart, and only where they were calculated and lie over 2% above the bands. The point group is that of the atoms within about 3 Å of the defect, to 0.05 Å. Modes that it makes degenerate are given as one, at their mean, since the cell's shape and its k-points can split them, and can lower the point group too. Wavenumbers are harmonic unless they're called anharmonic, and are for each element's commonest isotope. Whether a mode shows in infrared absorption or Raman scattering isn't calculated. A light atom's force constants and own wavenumbers are with every other atom held, along its three principal axes, and aren't lines of a spectrum. Its quartiles are those of the wavenumbers among which its kinetic energy along that axis is shared once all atoms move. Inside the host's bands these are rough, since they rest mostly on the perfect crystal's force constants, and are no sharp lines. A small v is a vacancy.", "notes": ["In its shape's description a list of an atom's neighbours stops at twelve, so more can lie within its range of lengths."], "structure_in_r²SCAN": {"shape": "One H lies between the sites, with 1 O at 0.97 Å, 3 Mo at 2.82 Å and 8 S at 3.05 to 3.20 Å. One O lies 0.37 Å from a 3-fold site of S, with 1 H at 0.97 Å, 3 Mo at 2.17 Å and 1 S at 2.76 Å. Those two atoms are 0.97 Å apart.", "point_group": "C3v", "atoms_Å": {"H#1": "0.000 0.000 0.000", "O#2": "0.000 0.001 0.974", "Mo#3": "1.572 0.910 2.162", "Mo#4": "-0.001 -1.813 2.164", "Mo#5": "-1.573 0.909 2.162"}, "largest_force_left_eV/Å": 0.003}, "electrons_in_r²SCAN": {"net_spin_μB": 0, "least_gap_within_one_spin_at_the_k_point_eV": 1.24, "energies_of_other_net_spins_above_it_unrelaxed_eV": {"2 μB": 1.25}}, "top_of_the_host's_phonon_bands_in_r²SCAN": "476 cm⁻¹, from the force constants of a perfect cell of 120 sites. Those lack the long-range field of the longest longitudinal optical waves, which may lie higher, or in a gap. Without that field a gap among the optical bands can also close, and a mode in it then isn't listed.", "local_modes": [{"r²SCAN_wavenumber_cm⁻¹": 3611, "degeneracy": 1, "lies": "659% above the host's phonon bands", "motion": "It mainly stretches O#2–H#1.", "shares_of_its_kinetic_energy": {"H#1": 0.94, "O#2": 0.06}, "moves_for_a_longest_of_1": {"H#1": "0.00 0.00 -1.00", "O#2": "0.00 0.00 0.06"}, "changes_of_bonds_with_those_moves": {"H#1–O#2": 1.06}, "direction_of_H#1's_move": "0° from the c axis", "isotopes_in_r²SCAN": [{"change": "D in place of H at H#1", "wavenumber_cm⁻¹": 2630, "shift_cm⁻¹": -980.8, "ratio_of_H's_to_D's": 1.373}, {"change": "¹⁸O in place of ¹⁶O at O#2", "wavenumber_cm⁻¹": 3599, "shift_cm⁻¹": -11.9}], "anharmonic_in_r²SCAN": {"fundamental_cm⁻¹": 3422, "change_from_the_harmonic_%": -5.2, "first_overtone_cm⁻¹": 6645, "fundamental_with_D_cm⁻¹": 2531, "ratio_of_H's_to_D's": 1.352, "change_in_O#2–H#1_in_Å_and_energy_in_eV": ["-0.253 2.900", "-0.126 0.498", "0.000 0.000", "0.126 0.271", "0.253 0.822", "0.379 1.417", "0.505 1.942"]}, "by_method_cm⁻¹": {"r²SCAN": 3611, "HSE06": 3686, "PBEsol": 3460, "RPBE": 3548}, "methods'_range_as_%_of_their_mean": 6.3}, {"r²SCAN_wavenumber_cm⁻¹": 787, "degeneracy": 2, "split_in_this_cell_into_cm⁻¹": [787, 786], "lies": "65% above the host's phonon bands", "motion": "H#1 moves across its bond to O#2: a bend, or wag.", "shares_of_its_kinetic_energy": {"H#1": 0.86, "O#2": 0.14}, "isotopes_in_r²SCAN": [{"change": "D in place of H at H#1", "wavenumber_cm⁻¹": 605, "shift_cm⁻¹": -181.1, "ratio_of_H's_to_D's": 1.299}, {"change": "¹⁸O in place of ¹⁶O at O#2", "wavenumber_cm⁻¹": 781, "shift_cm⁻¹": -5.8}], "by_method_cm⁻¹": {"r²SCAN": 787, "HSE06": 818, "PBEsol": 764, "RPBE": 756}, "methods'_range_as_%_of_their_mean": 8.0}, {"r²SCAN_wavenumber_cm⁻¹": 514, "degeneracy": 1, "lies": "8% above the host's phonon bands", "shares_of_its_kinetic_energy": {"O#2": 0.7, "H#1": 0.04, "Mo#4": 0.04, "Mo#3": 0.04, "Mo#5": 0.04}, "moves_for_a_longest_of_1": {"H#1": "0.00 -0.01 -1.00", "O#2": "0.00 0.00 -1.00", "Mo#3": "0.05 0.03 0.08", "Mo#4": "0.00 -0.05 0.08", "Mo#5": "-0.05 0.03 0.08"}, "changes_of_bonds_with_those_moves": {"O#2–Mo#3": 0.64, "O#2–Mo#4": 0.64, "O#2–Mo#5": 0.64}, "direction_of_O#2's_move": "0° from the c axis", "isotopes_in_r²SCAN": [{"change": "D in place of H at H#1", "wavenumber_cm⁻¹": 504, "shift_cm⁻¹": -10.5, "ratio_of_H's_to_D's": 1.021}, {"change": "¹⁸O in place of ¹⁶O at O#2", "wavenumber_cm⁻¹": 495, "shift_cm⁻¹": -18.8}], "by_method_cm⁻¹": {"r²SCAN": 514, "HSE06": 525, "PBEsol": 505, "RPBE": 497}, "methods'_range_as_%_of_their_mean": 5.5}], "light_atoms_in_r²SCAN": [{"atom": "H#1", "neighbours_Å": {"O#2": 0.974}, "principal_axes": [{"axis": "0.00 0.00 1.00", "force_constant_eV/Å²": 45.5, "own_wavenumber_cm⁻¹": 3504, "quartiles_cm⁻¹": [3610, 3610, 3610]}, {"axis": "0.94 0.33 0.00", "force_constant_eV/Å²": 2.05, "own_wavenumber_cm⁻¹": 743, "quartiles_cm⁻¹": [790, 790, 790]}, {"axis": "-0.33 0.94 0.00", "force_constant_eV/Å²": 2.05, "own_wavenumber_cm⁻¹": 743, "quartiles_cm⁻¹": [790, 790, 790]}], "harmonic_zero_point_energy_saved_by_D_meV": 88}, {"atom": "O#2", "neighbours_Å": {"H#1": 0.974, "Mo#3": 2.17, "Mo#4": 2.171, "Mo#5": 2.171}, "principal_axes": [{"axis": "0.00 0.00 1.00", "force_constant_eV/Å²": 58.1, "own_wavenumber_cm⁻¹": 994, "quartiles_cm⁻¹": [510, 510, 510]}, {"axis": "0.99 0.14 0.00", "force_constant_eV/Å²": 12.6, "own_wavenumber_cm⁻¹": 463, "quartiles_cm⁻¹": [410, 420, 420]}, {"axis": "-0.14 0.99 0.00", "force_constant_eV/Å²": 12.5, "own_wavenumber_cm⁻¹": 460, "quartiles_cm⁻¹": [380, 400, 420]}]}], "bonds_by_method_Å": {"H#1–O#2": {"r²SCAN": 0.974, "HSE06": 0.969, "PBEsol": 0.987, "RPBE": 0.979}}, "host_crystal": {"primitive_cell_Å": ["3.1690 0.0000 0.0000", "-1.5845 2.7444 0.0000", "0.0000 0.0000 12.3240"], "supercell_matrices": {"72 sites": [[2, 4, 0], [2, -2, 0], [-1, 0, -1]]}}, "run_times": ["r²SCAN relaxation, force constants and local modes, in VASP, in the small cell (73 atoms): 3,953 s on 16 vCPUs (AMD EPYC).", "HSE06 relaxation and displacements, in VASP, in the small cell (73 atoms): 5,583 s on 32 vCPUs (AMD EPYC).", "PBEsol relaxation and displacements, in VASP, in the small cell (73 atoms): 553 s on 16 vCPUs (AMD EPYC).", "RPBE relaxation and displacements, in VASP, in the small cell (73 atoms): 805 s on 16 vCPUs (AMD EPYC).", "r²SCAN single point at another spin, in VASP, in the small cell (73 atoms): 400 s on 16 vCPUs (Intel Xeon)."]}